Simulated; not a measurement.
{"formula": "Y2Pd3Au4", "space_group": "C2/m", "property": "plasma frequency and Fermi velocity", "method": {"name": "r²SCAN", "program": "The DFT code and BoltzTraP2 26.3.1", "known_error": "In our tests on 28 metals, its plasma frequencies missed the measured ones by 13% in the median and were mostly too high, most of all in the magnets Fe and FeSn, at 1.7 and 2.6 times the measured."}, "notes": ["BoltzTraP2 interpolated the bands from 2731 irreducible k-points. The sums over the Fermi surface are at 300 K, without spin–orbit coupling. The plasma frequency is Drude's, unscreened. All electrons are taken to have one mean free path λ, which isn't calculated. Correlations that make electrons heavier are left out."], "values": {"plasma_frequency_eV": 4.35, "rms_fermi_velocity_1e5_m_per_s": 5.94, "resistivity_times_mean_free_path_1e-16_ohm_m2": 16.2, "lowest_plasma_frequency_eV": 3.85, "highest_plasma_frequency_eV": 4.65, "resistivity_times_mean_free_path_along_best_axis_1e-16_ohm_m2": 14.3, "resistivity_times_mean_free_path_along_worst_axis_1e-16_ohm_m2": 20.5}, "structure": {"cell": {"a": 9.602, "b": 4.225, "c": 8.776, "beta": 111.71}, "sites": [["Y", "4i", 0.3259, 0, 0.7673], ["Pd", "2a", 0, 0, 0], ["Pd", "4i", 0.341, 0, 0.4456], ["Au", "4i", 0.0102, 0, 0.3394], ["Au", "4i", 0.3358, 0, 0.1121]], "relaxed_in": "r²SCAN", "starting_structure": "a calculated one from the Alexandria database"}, "ground_state": {"method": "r²SCAN", "program": "dft", "energy_above_hull_meV_per_atom": 42, "magnetic_order": "none"}, "notes_on_the_results": {"notes": ["The plasma frequency is 4.65 eV along b, 4.51 at 10° from [101] and 3.85 at 5° from [10−1], with a root mean square of 4.35. On their own k-mesh, these sums have 0.38 states per eV and atom at the Fermi level.", "The resistivity times λ is 14.3 × 10⁻¹⁶ Ω m² along b, 15.1 at 11° from [101] and 20.5 at 6° from [10−1], with a harmonic mean of 16.2."]}, "run_times": {"this_property": ["r²SCAN single point with band energies, 9 runs (9 atoms, 288 k-points): from 14 s (bands at 134 k-points) to 27 s (bands at 910 k-points) on 16 vCPUs, summing to 3.2 min.", "BoltzTraP2, band interpolation and Boltzmann transport, 4 runs (9 atoms, 4 bands): from 5 s (134 irreducible k-points) to 41 s (2,731 irreducible k-points) on 4 vCPUs (AMD EPYC), summing to 59 s.", "Together these used 56 vCPU-minutes."]}}